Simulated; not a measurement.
{"formula": "La4Mg3Rh2", "space_group": "P2/m", "property": "orbital make-up of the electronic states", "method": {"name": "r²SCAN, with Löwdin's projections of the states", "program": "our DFT code", "known_error": "In our tests on 61 crystals, our DFT code and VASP agreed within 0.05 eV on a centre and 1 point on a share nine times in ten, but another choice of orbitals often changes a share by 10 to 60% of itself, and typically moves a centre by 0.1 eV, or by 0.3 for an early metal's d and 0.7 for a metal's p."}, "notes": ["Our DFT code projects the states on free atoms' orbitals, made orthogonal by Löwdin's method, and our own script averages over energy, so counts and shares are approximate.", "A shell's centre is the mean energy of the middle 80% of its filled states, over all its element's atoms, and its marks are the means around their 10% and 90% points. Its count includes its share of the bonds, so a formally empty shell has one too.", "Energies are from the Fermi level, and states are counted down to −12 eV, or −17 for La 5d. A shell may have gaps between its marks, so its centre is a mean and needn't be a level. Weight in a distant band can pull a mark far out, and the centre too.", "Densities of states are of both spins, and are converged to about 5%, except beside narrow peaks and in dips. Those at the Fermi level are averaged over about 0.1 eV, so beside a steep edge they take in its tail.", "The rest of the states lies in shells that aren't named, such as most elements' outer s, or in no orbital, as between the atoms. Most metals' empty p shells aren't projected on, so their neighbours' counts and shares take in part of that weight.", "The d shell of La is wide enough to take in part of the neighbours' states, so its weight in the filled states and at the Fermi level can be too high.", "The f shell of La is empty in the free atom, so its count is mixed in from other states, and its weight in the filled states and at the Fermi level depends much on the projection."], "structure": {"cell": {"a": 7.82, "b": 3.926, "c": 8.594, "beta": 107.76}, "sites": [["La", "2m", 0.0818, 0, 0.7161], ["La", "2m", 0.3979, 0, 0.172], ["Mg", "1b", 0, 0.5, 0], ["Mg", "2n", 0.3045, 0.5, 0.5104], ["Rh", "2n", 0.3235, 0.5, 0.8705]], "relaxed_in": "r²SCAN", "starting_structure": "a calculated one, made by putting other elements into a structure from the Materials Project or the Crystallography Open Database and relaxing it with the learned potential PET-OMat"}, "values": {"filled_shells": {"La 5d": {"electrons_per_atom": 2.5, "centre_eV": -1.7, "lower_mark_eV": -3.4, "upper_mark_eV": -0.2}, "La 4f": {"electrons_per_atom": 0.2, "centre_eV": -1.64, "lower_mark_eV": -3.1, "upper_mark_eV": -0.2}, "Rh 4d": {"electrons_per_atom": 8.4, "centre_eV": -2.49, "lower_mark_eV": -3.3, "upper_mark_eV": -1.4}}, "states_at_the_fermi_level_per_eV_per_atom": 0.63, "mean_states_per_eV_per_atom_in_ranges_from_the_fermi_level": {"−1.5 to 0 eV": 0.7, "−0.3 to 0 eV": 0.74, "0 to 0.3 eV": 0.78, "0 to 1.5 eV": 0.8}, "shares_at_the_fermi_level_percent": {"La 5d": 61, "Rh 4d": 8, "La 4f": 5, "the rest": 26}, "states_at_the_fermi_level_per_eV_per_atom_of_its_element": {"La 5d": 0.87, "La 4f": 0.076, "Rh 4d": 0.21}}, "ground_state": {"method": "r²SCAN", "program": "our DFT code", "energy_above_hull_meV_per_atom": 17, "magnetic_order": "none"}, "notes_on_the_results": {"notes": ["Within 1.5 eV of the Fermi level the density of states, per eV and atom and averaged over about 0.1 eV, is highest (1.06) at the upper end of that range. Within 1.5 eV of the Fermi level it is lowest (0.44) at −0.85 eV."]}, "run_times": {"this_property": ["Our DFT code, r²SCAN single point with density of states (9 atoms, 225 k-points, 1,224-point k-mesh for the density of states): 39 s on 16 vCPUs (AMD EPYC)."]}}